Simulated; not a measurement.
{"formula": "Ba2OIF", "space_group": "Cmme", "property": "spin–orbit splittings at the band edges", "method": {"name": "r²SCAN with spin–orbit coupling", "program": "dft", "known_error": "In our tests on 11 semiconductors with no atom heavier than tellurium, r²SCAN's split-off energies were typically 5% under the measured ones (in Carrier and Wei, arXiv:cond-mat/0403409), while its gaps are usually too narrow, and its spin splittings have had only one test against measurement (Sakano et al., arXiv:1205.3005)."}, "notes": ["The bands, and so the gap, were made self-consistent with spin–orbit coupling, with no atom moved.", "The crystal has an inversion, which with time reversal keeps every level twofold, so no band's spins are split.", "Coordinates of k are in the reciprocal axes of the conventional cell.", "The remaining notes are on the crystal's structure and ground state.", "The gap in r²SCAN+rVV10 is typically 20 to 30% too narrow, by our tests."], "values": {"r²SCAN_gap_without_the_coupling_eV": 4.01, "r²SCAN_gap_with_the_coupling_eV": 4.0, "valence_top_at": "Γ", "conduction_bottom_at": "zone-boundary point k = (0, 1, 0)", "valence_spin_splitting_meV": 0, "valence_spin_splitting_coefficient_α_eV_Å": 0, "conduction_spin_splitting_meV": 0, "conduction_spin_splitting_coefficient_α_eV_Å": 0}, "structure": {"cell": {"a": 6.297, "b": 14.057, "c": 6.308}, "sites": [["Ba", "8m", 0, 0.0895, 0.2281], ["O", "4a", 0.25, 0, 0], ["I", "4g", 0, 0.25, 0.7464], ["F", "4b", 0.25, 0, 0.5]], "relaxed_in": "r²SCAN+rVV10", "starting_structure": "a calculated one, made by putting other elements into a structure from the Materials Project or the Crystallography Open Database and relaxing it with the learned potential PET-OMat"}, "ground_state": {"method": "r²SCAN+rVV10", "program": "dft", "energy_above_hull_meV_per_atom": 0, "magnetic_order": "none"}, "notes_on_the_results": {"notes": ["Without the coupling, neither edge is a threefold level that lies clear of the other bands, so no split-off energy is given."]}, "run_times": {"this_property": ["r²SCAN single point, 2 runs (10 atoms): 6 s (36 k-points) and 14 s (144 k-points) on 4 vCPUs (AMD EPYC).", "r²SCAN single point with band energies, 2 runs (10 atoms, 36 k-points): 12 s (bands at 19 k-points) and 18 s (bands at 64 k-points) on 4 vCPUs (AMD EPYC).", "r²SCAN+SOC single point with band energies (10 atoms, 36 k-points, with a search for the band edges over many further k-points): 13 s on 16 vCPUs (AMD EPYC).", "Together these used 6.8 vCPU-minutes."]}}